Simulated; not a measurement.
{"title": "Later ligand exchange, on hydroxylated β-Ga₂O₃(010), with 5.8 terminal OH and 5.8 bridging OH per nm²: first Ga(NMe₂)₃ monomer binds at O–H and loses NMe₂ as HNMe₂; and in this step the grafted group loses NMe₂ as HNMe₂ to another O–H", "sort": "later ligand exchange", "process": "Steps of this sort occur in a precursor's half-cycle of atomic layer deposition. These molecules and this surface are one of many combinations that were calculated for comparison, and need not be a working process.", "equation": "O–H* + O–Ga(NMe₂)₂* → (O)₂Ga(NMe₂)* + HNMe₂", "notation": "A star marks what is bound to the surface. The atoms before a grafted atom count the surface's hydrogens that its ligands have taken, and it may be bonded to more. NMe₂ is dimethylamido.", "surface": "hydroxylated β-Ga₂O₃(010), with 5.8 terminal OH and 5.8 bridging OH per nm², carrying the product of O–H* + Ga(NMe₂)₃ → O–Ga(NMe₂)₂* + HNMe₂. Its Ga atom is bonded to one O and one OH of the face's own", "molecules": ["Ga(NMe₂)₃, tris(dimethylamido)gallium", "HNMe₂, dimethylamine"], "series": [{"series": "on several surfaces: first Ga(NMe₂)₃ monomer binds at X–H and loses NMe₂ as HNMe₂; and in this step the grafted group loses NMe₂ as HNMe₂ to another X–H", "what_changes": "the surface", "here": "hydroxylated β-Ga₂O₃(010), with 5.8 terminal OH and 5.8 bridging OH per nm²"}, {"series": "on hydroxylated β-Ga₂O₃(010), with 5.8 terminal OH and 5.8 bridging OH per nm²: first GaL₃ binds at O–H and loses L as HL; and in this step the grafted group loses L as HL to another O–H", "what_changes": "the ligand L", "here": "NMe₂"}, {"series": "on hydroxylated β-Ga₂O₃(010), with 5.8 terminal OH and 5.8 bridging OH per nm²: Ga(NMe₂)₃ monomer loses one NMe₂ after another, the first as it arrives from the gas", "what_changes": "the number of ligands already lost", "here": 1}], "method": {"slab": "The slab was cut from the bulk crystal, with 6 planes, of which the lowest 2 are held. Water was split on it, at places that were sought with the learned potential PET-MAD and ranked in r²SCAN+rVV10. Its back has the same ending, which is held too. The cell has r²SCAN+rVV10's own lattice constants. For this record DFT relaxed all but the 64 held atoms of the slab's 186 (Ga₄₉C₄H₄₃N₂O₈₈), in a periodic cell of 11.59 by 12.21 Å at 104° (1.37 nm²) that is 27.5 Å high.", "dft": "Plane-wave PAW DFT in our DFT code, with a cutoff of 540 eV (around which the plane waves fade out), the Γ point alone, Gaussian smearing of 0.01 eV and a dipole correction. Each gas is one molecule in a box, at the same cutoff. Structures were converged on r²SCAN+rVV10's own forces, to 0.03 eV/Å unless a doubt says otherwise, by our optimiser, in which a learned potential only chooses the next point. Each energy is then a single point with a search for lower electronic states, magnetic ones included. The values in HSE06-D3(BJ), rev-vdW-DF2, RPBE and ωB97M-V are such single points on r²SCAN+rVV10's structures, and not those methods' own minima or saddles. RPBE has no dispersion term, so can put a state that dispersion binds, as it does a large adsorbed molecule, far too high.", "search": "Paths were searched with the potential PET-MAD (PET-MAD-S 1.6, learned from r²SCAN without spin), with D3(BJ) added. From 22 choices of reacting atoms it relaxed 203 poses with the bonds half made, tried to climb from 32 of them to saddles, and drove the bonds from 20 other starts, and found 33 paths, repeats included. The choices were of these sorts: at an OH bonded to two Ga, with that group's own hydrogen; at an OH bonded to one Ga, with that group's own hydrogen; at an OH bonded to two Ga, with the proton of a neighbour, an OH bonded to one Ga; at an OH bonded to two Ga, with the proton of a neighbour, an OH bonded to two Ga; at an OH bonded to one Ga, with the proton of a neighbour, an OH bonded to two Ga; at an O atom bonded to four Ga, with the proton of a neighbour, an OH bonded to two Ga. A second learned potential made 170 further searches for saddles. 5 of the lowest paths were then tried in DFT. The record gives one that runs downhill from the gas if there is one, and otherwise the lowest, preferring those without side reactions. Each saddle has a negative curvature in DFT, and was followed down on both sides. A lower path, or another reaction altogether, may exist.", "zero_point_terms": "They are harmonic, from the vibrations of 19 atoms at and around the reacting bonds, with all the others held. Each is for r²SCAN+rVV10's own states, and needn't suit a method whose value is between others."}, "known_errors": ["This sort of step missed our check against measurements. Against 4 measured apparent activation energies, of silanes with silica's OH and of water with Al–CH₃, with zero-point terms added, r²SCAN+rVV10 was off by 0.27 eV on average (31% of their mean size), and too low in 2. On the same structures the error was 0.26 eV (30%) in HSE06-D3(BJ), 0.28 eV (33%) in rev-vdW-DF2, 0.48 eV (56%) in RPBE. Of 5 differences over 0.3 eV between those cases, r²SCAN+rVV10 had the right sign in 3, and was off by 0.45 eV (55%) on average. One reference was measured in supercritical CO₂, and one is our slope through two measured rates. No barrier of a metal precursor, or on a nitride, was checked. As a rough test of energies, one molecule's ligand exchanges in r²SCAN+rVV10 released this share of a whole cycle's measured heat, which includes the film's condensation: 72% for Al₂O₃.", "In 97 random steps of this kind, searched with one potential, a second search with twice the tries found a path more than 0.1 eV lower, or one with no barrier, in 16, where barriers averaged 0.9 eV. Three slower ones hadn't ended, and neither search can find a mechanism that wasn't among its routes.", "On our structures, mostly of non-metals, VASP's single points repeated 133 of r²SCAN+rVV10's barriers to 0.008 eV on average (1% of their mean size), and 159 reaction energies to 0.012 eV (1%). A finer k-mesh moved such values by under 0.01 eV on average (under 1%), and by 0.17 eV at most.", "Energies are electronic ones, extrapolated to no smearing, with no zero-point, thermal or entropy terms and no spin–orbit coupling. They hold for this slab and coverage, and the slab's size wasn't varied for this case."], "doubts": ["Some of these results are doubtful; see the notes after them."], "reacting_bonds": {"site_and_mechanism": "at an OH bonded to one Ga, with that group's own hydrogen", "bonds_to_form": ["H167–N170", "Ga168–O153"], "bonds_to_break": ["O153–H167"], "bonds_free_to_break_or_stay": ["Ga168–N170"]}, "outcome": "Two saddles were found on the path. The path's largest rise is from intermediate 1 to the products apart.", "values": [{"quantity": "barrier", "definition": "The energy of saddle 2 less that of intermediate 1. It's the path's largest rise from a minimum to a later saddle.", "eV": {"r²SCAN+rVV10": 0.39, "HSE06-D3(BJ)": 0.42, "rev-vdW-DF2": 0.41, "RPBE": 0.21, "ωB97M-V": 0.34}, "agreement": "The slab's 4 methods with dispersion span 0.08 eV, or 21% of r²SCAN+rVV10's value.", "zero_point_term_to_add_eV": {"r²SCAN+rVV10": 0.01}}, {"quantity": "reverse barrier", "definition": "The energy of saddle 1 less that of intermediate 1. It's the largest such rise on the way back from the path's end.", "eV": {"r²SCAN+rVV10": 0.18, "HSE06-D3(BJ)": 0.17, "rev-vdW-DF2": 0.19, "RPBE": 0.23, "ωB97M-V": 0.25}, "agreement": "The slab's 4 methods with dispersion span 0.08 eV, or 44% of r²SCAN+rVV10's value.", "zero_point_term_to_add_eV": {"r²SCAN+rVV10": -0.18}}, {"quantity": "largest rise, with further reactions", "definition": "Each method's own largest rise from one state to a later one, between the reactants and the products, among the states that it calculated. In r²SCAN+rVV10 it's from intermediate 1 to the products apart. It isn't that of the equation as written, since other bonds have changed too (in the surface after the step, Ga127–N179 parted).", "eV": {"r²SCAN+rVV10": 1.11, "HSE06-D3(BJ)": 0.92, "rev-vdW-DF2": 0.95, "RPBE": 0.21, "ωB97M-V": 1.02}, "agreement": "The slab's 4 methods with dispersion span 0.19 eV, or 17% of r²SCAN+rVV10's value.", "zero_point_term_to_add_eV": {"r²SCAN+rVV10": -0.08}}, {"quantity": "reaction energy, with further reactions", "definition": "The energy of the products apart less that of the surface before the step. It's negative where the step releases energy. The surface after was relaxed from this path's end, and may not be in its lowest form. It isn't that of the equation as written, since other bonds have changed too (in the surface after the step, Ga127–N179 parted).", "eV": {"r²SCAN+rVV10": 1.01, "HSE06-D3(BJ)": 0.86, "rev-vdW-DF2": 0.8, "RPBE": -0.57, "ωB97M-V": 0.95}, "agreement": "The slab's 4 methods with dispersion agree on the sign, and span 0.21 eV, or 21% of r²SCAN+rVV10's value. RPBE, without dispersion, has the opposite sign to r²SCAN+rVV10.", "zero_point_term_to_add_eV": {"r²SCAN+rVV10": 0.0}}, {"quantity": "reaction energy to the lowest product found", "definition": "The same equation's energy, to the lowest product of a separate search over sites and conformers, which a learned potential proposed and DFT relaxed. No path to that product was calculated. This case's series take this value. Its route or site, before it relaxed: at an OH bonded to one Ga, with the proton of a neighbour, an OH bonded to two Ga. In it Ga127 is bonded to O154, O107, O129, O135 and O112; O136 is bonded to Ga110, Ga128 and Ga168; O153 is bonded to H167, Ga126 and Ga168; Ga168 is bonded to N170, O136, O155, O138 and O153.", "eV": {"r²SCAN+rVV10": 0.87, "HSE06-D3(BJ)": 0.74, "rev-vdW-DF2": 0.82, "RPBE": -0.61, "ωB97M-V": 0.82}, "agreement": "The slab's 4 methods with dispersion agree on the sign, and span 0.13 eV, or 15% of r²SCAN+rVV10's value. RPBE, without dispersion, has the opposite sign to r²SCAN+rVV10."}, {"quantity": "reaction energy before anything leaves", "definition": "The energy of the path's end less that of the surface before the step.", "eV": {"r²SCAN+rVV10": 0.16, "HSE06-D3(BJ)": 0.21, "rev-vdW-DF2": 0.1, "RPBE": -0.14, "ωB97M-V": 0.17}, "agreement": "The slab's 4 methods with dispersion agree on the sign, and span 0.11 eV, or 69% of r²SCAN+rVV10's value. RPBE, without dispersion, has the opposite sign to r²SCAN+rVV10.", "zero_point_term_to_add_eV": {"r²SCAN+rVV10": 0.1}}, {"quantity": "desorption energy of what leaves, with further reactions", "definition": "The energy of the products apart less that of the path's end. It includes the surface's relaxation afterwards, and no barrier to it was searched for. It isn't that of the equation as written, since other bonds have changed too (in the surface after the step, Ga127–N179 parted).", "eV": {"r²SCAN+rVV10": 0.85, "HSE06-D3(BJ)": 0.65, "rev-vdW-DF2": 0.71, "RPBE": -0.43, "ωB97M-V": 0.78}, "agreement": "The slab's 4 methods with dispersion agree on the sign, and span 0.20 eV, or 24% of r²SCAN+rVV10's value. RPBE, without dispersion, has the opposite sign to r²SCAN+rVV10.", "zero_point_term_to_add_eV": {"r²SCAN+rVV10": -0.11}}], "rate_constants": {"about": "log₁₀ of rates in s⁻¹ over one saddle at one site, by harmonic transition-state theory. Each takes its method's energies, and r²SCAN+rVV10's quantum vibrations of the atoms that the zero-point terms cover, with those under 50 cm⁻¹ raised to that. The spread is that of the methods with dispersion. It isn't the whole error, since tunnelling, other paths, anharmonic motion and the other atoms' entropy are left out. None is given where a barrier is too low for the theory, or from a molecule that the method binds by under 3kT. They haven't been checked against measurements, and aren't rates of growth or etching.", "tables": [{"of": "From intermediate 1 over saddle 2. The products lie above this saddle, so the whole step can be far slower.", "rates": [{"celsius": 100, "log10_per_second": {"r²SCAN+rVV10": 7.3, "HSE06-D3(BJ)": 7.0, "rev-vdW-DF2": 7.1, "RPBE": 9.7, "ωB97M-V": 8.1}, "spread_in_decades": 1.1}, {"celsius": 200, "log10_per_second": {"r²SCAN+rVV10": 8.6, "HSE06-D3(BJ)": 8.3, "rev-vdW-DF2": 8.4, "RPBE": 10.5, "ωB97M-V": 9.1}, "spread_in_decades": 0.8}, {"celsius": 300, "log10_per_second": {"r²SCAN+rVV10": 9.4, "HSE06-D3(BJ)": 9.1, "rev-vdW-DF2": 9.2, "RPBE": 10.9, "ωB97M-V": 9.8}, "spread_in_decades": 0.7}, {"celsius": 400, "log10_per_second": {"r²SCAN+rVV10": 9.9, "HSE06-D3(BJ)": 9.7, "rev-vdW-DF2": 9.8, "RPBE": 11.3, "ωB97M-V": 10.3}, "spread_in_decades": 0.6}]}, {"of": "Backwards from intermediate 1 over saddle 1. The molecule can desorb instead, so this doesn't rank gases by how readily they react.", "rates": [{"celsius": 100, "log10_per_second": {"r²SCAN+rVV10": null, "HSE06-D3(BJ)": null, "rev-vdW-DF2": null, "RPBE": null, "ωB97M-V": 11.7}}, {"celsius": 200, "log10_per_second": {"r²SCAN+rVV10": null, "HSE06-D3(BJ)": null, "rev-vdW-DF2": null, "RPBE": null, "ωB97M-V": 12.0}}, {"celsius": 300, "log10_per_second": {"r²SCAN+rVV10": null, "HSE06-D3(BJ)": null, "rev-vdW-DF2": null, "RPBE": null, "ωB97M-V": 12.2}}]}]}, "states": {"about": "All of these are r²SCAN+rVV10's, unless a key names another method. An atom's number is its place in the cell, and a bonded neighbour is any atom within about 1.3 times the sum of the covalent radii, which at a saddle can be a mere contact. Energies count from the surface before the step, with any arriving gas far away. An imaginary wavenumber is from DFT's curvature along a direction that the optimiser's model gave, so its size is a lower limit. Stiff vibrations are the harmonic ones above 1300 cm⁻¹, of the atoms around the reacting bonds alone. A slab's gap and edges are those of the whole thin slab at its k-points, surface states and underside included, so they aren't the material's own. Where a molecule has no bound empty level, its LUMO is a state of its box. The dipole is the whole cell's, and is positive where its positive end is on top.", "in_order": [{"state": "the surface before the step", "is": "a minimum", "energy_eV": 0.0, "lengths_Å": {"H167–N170": 1.73, "Ga168–O153": 3.28, "O153–H167": 1.0, "Ga168–N170": 1.89}, "bonded_neighbours_Å": {"O153": "H167 1.00, Ga126 1.90", "H167": "O153 1.00", "Ga168": "O138 1.85, O155 1.93, N170 1.89, N179 1.94", "N170": "C169 1.45, C171 1.46, Ga168 1.89"}, "bader_charges_e": {"O153": -1.3, "H167": 0.6, "Ga168": 1.82, "N170": -1.24}, "gap_eV": {"r²SCAN+rVV10": 2.4, "HSE06-D3(BJ)": 3.43}, "band_edges_from_the_vacuum_eV": {"r²SCAN+rVV10": {"highest_filled": -5.37, "lowest_empty": -2.97}, "HSE06-D3(BJ)": {"highest_filled": -6.03, "lowest_empty": -2.6}}, "dipole_e_Å": 0.34}, {"state": "the path's start", "is": "a minimum", "energy_eV": 0.0, "lengths_Å": {"H167–N170": 1.73, "Ga168–O153": 3.28, "O153–H167": 1.0, "Ga168–N170": 1.89}}, {"state": "saddle 1", "is": "a saddle", "energy_eV": 0.09, "lengths_Å": {"H167–N170": 1.57, "Ga168–O153": 3.21, "O153–H167": 1.04, "Ga168–N170": 1.91}, "angles_deg": {"O153–H167–N170": 164, "Ga168–N170–H167": 95, "H167–O153–Ga168": 45, "N170–Ga168–O153": 54}, "imaginary_wavenumber_per_cm": 453, "bonded_neighbours_Å": {"O153": "H167 1.04, H148 1.18, Ga126 1.95", "H167": "O153 1.04", "Ga168": "O138 1.85, O155 1.91, N170 1.91, N179 1.93", "N170": "C171 1.46, C169 1.46, Ga168 1.91"}, "bader_charges_e": {"O153": -1.29, "H167": 0.6, "Ga168": 1.82, "N170": -1.23}, "gap_eV": {"r²SCAN+rVV10": 2.7, "HSE06-D3(BJ)": 3.74}, "dipole_e_Å": 0.41, "other_bonds_since_the_reactants": "H148–O153 formed, and O136–H148 parted"}, {"state": "intermediate 1", "is": "a minimum", "energy_eV": -0.1, "lengths_Å": {"H167–N170": 1.07, "Ga168–O153": 3.35, "O153–H167": 1.58, "Ga168–N170": 2.02}, "bonded_neighbours_Å": {"O153": "H148 1.00, Ga126 1.91", "H167": "N170 1.07", "Ga168": "O138 1.83, O155 1.88, N179 1.91, N170 2.02", "N170": "H167 1.07, C171 1.47, C169 1.48, Ga168 2.02"}, "bader_charges_e": {"O153": -1.3, "H167": 0.51, "Ga168": 1.83, "N170": -1.19}, "gap_eV": {"r²SCAN+rVV10": 3.35, "HSE06-D3(BJ)": 4.56}, "dipole_e_Å": 0.79, "other_bonds_since_the_reactants": "H148–O153 formed, and O136–H148 parted"}, {"state": "saddle 2", "is": "a saddle", "energy_eV": 0.3, "lengths_Å": {"H167–N170": 1.02, "Ga168–O153": 2.48, "O153–H167": 2.15, "Ga168–N170": 2.11}, "angles_deg": {"O153–H167–N170": 107, "Ga168–N170–H167": 92, "H167–O153–Ga168": 61, "N170–Ga168–O153": 69}, "imaginary_wavenumber_per_cm": 81, "bonded_neighbours_Å": {"O153": "H148 0.99, Ga126 1.88", "H167": "N170 1.02", "Ga168": "O138 1.83, O155 1.89, N179 1.95, N170 2.11", "N170": "H167 1.02, C171 1.47, C169 1.48, Ga168 2.11"}, "bader_charges_e": {"O153": -1.29, "H167": 0.42, "Ga168": 1.85, "N170": -1.09}, "gap_eV": {"r²SCAN+rVV10": 3.29, "HSE06-D3(BJ)": 4.34}, "dipole_e_Å": 0.88, "other_bonds_since_the_reactants": "H148–O153 formed, and O136–H148 parted"}, {"state": "the path's end", "is": "a minimum", "energy_eV": 0.16, "lengths_Å": {"H167–N170": 1.02, "Ga168–O153": 2.05, "O153–H167": 2.42, "Ga168–N170": 2.2}, "bonded_neighbours_Å": {"O153": "H148 1.00, Ga126 1.97, Ga168 2.05", "H167": "N170 1.02", "Ga168": "O138 1.89, O155 1.89, O153 2.05, N179 1.95, N170 2.20", "N170": "H167 1.02, C169 1.47, C171 1.48, Ga168 2.20"}, "bader_charges_e": {"O153": -1.27, "H167": 0.38, "Ga168": 1.87, "N170": -1.07}, "gap_eV": {"r²SCAN+rVV10": 3.05, "HSE06-D3(BJ)": 4.06}, "dipole_e_Å": 0.75, "other_bonds_since_the_reactants": "H148–O153 formed, and O136–H148 parted"}, {"state": "the surface after the step", "is": "a minimum", "lengths_Å": {"Ga168–O153": 1.93}, "stiff_vibrations_per_cm": [3322, 3594], "bonded_neighbours_Å": {"O153": "H148 0.99, Ga168 1.93, Ga126 2.00", "Ga168": "N179 1.81, O138 1.86, O155 1.88, O153 1.93"}, "bader_charges_e": {"O153": -1.26, "Ga168": 1.88}, "gap_eV": {"r²SCAN+rVV10": 1.76, "HSE06-D3(BJ)": 2.78}, "band_edges_from_the_vacuum_eV": {"r²SCAN+rVV10": {"highest_filled": -5.17, "lowest_empty": -3.41}, "HSE06-D3(BJ)": {"highest_filled": -5.83, "lowest_empty": -3.04}}, "dipole_e_Å": 0.02, "other_bonds_since_the_reactants": "H148–O153 formed, and Ga127–N179 and O136–H148 parted"}, {"state": "the leaving gas", "is": "a molecule of C₂H₇N", "lengths_Å": {"H167–N170": 1.01}, "bonded_neighbours_Å": {"H167": "N170 1.01", "N170": "H167 1.01, C171 1.45, C169 1.45"}, "bader_charges_e": {"H167": 0.34, "N170": -1.03}, "homo_lumo_gap_eV": {"r²SCAN+rVV10": 5.15, "HSE06-D3(BJ)": 5.6}}]}, "structures": {"about": "Positions in Å of the reacting groups and the atoms that hold them, with the vacuum along +z. The slab is periodic in its plane, so two bonded atoms may be printed a cell apart. The minima and saddles are r²SCAN+rVV10's.", "the path's start": "Ga126 9.04 4.00 15.48; O138 8.62 5.87 15.66; H148 11.16 5.37 16.29; O153 10.41 4.05 16.78; O155 10.12 7.79 17.11; H167 10.05 4.49 17.61; Ga168 8.54 6.70 17.31; C169 8.10 4.27 18.85; N170 8.98 5.40 18.62; C171 9.61 5.85 19.85; H172 7.33 4.46 19.61; H173 8.67 3.39 19.16; H174 7.57 3.99 17.93; H175 10.18 5.03 20.30; H176 10.30 6.67 19.65; H177 8.88 6.18 20.60; N179 6.87 7.63 17.60", "saddle 1": "Ga126 9.02 4.02 15.44; O138 8.59 5.87 15.65; H148 11.00 5.10 16.37; O153 10.42 4.17 16.80; O155 10.08 7.79 17.12; H167 9.96 4.61 17.63; Ga168 8.51 6.71 17.30; C169 8.06 4.24 18.80; N170 8.97 5.37 18.57; C171 9.59 5.80 19.82; H172 7.31 4.45 19.57; H173 8.63 3.36 19.10; H174 7.52 3.98 17.88; H175 10.15 4.98 20.27; H176 10.30 6.61 19.62; H177 8.86 6.15 20.56; N179 6.85 7.64 17.61", "saddle 2": "Ga126 8.95 4.05 15.49; O138 8.51 5.94 15.58; H148 10.61 4.93 16.73; O153 9.84 4.42 17.10; O155 10.17 7.81 17.13; H167 10.26 5.67 18.80; Ga168 8.70 6.62 17.27; C169 8.77 4.77 19.79; N170 9.36 5.97 19.17; C171 9.59 7.03 20.17; H172 7.82 5.02 20.25; H173 9.45 4.38 20.55; H174 8.63 4.01 19.02; H175 10.24 6.67 20.97; H176 10.05 7.89 19.69; H177 8.64 7.33 20.60; N179 6.98 7.47 17.62", "the path's end": "Ga126 8.88 4.08 15.47; O138 8.44 5.92 15.50; H148 10.50 4.97 16.84; O153 9.64 4.62 17.20; O155 9.94 7.94 16.88; H167 10.69 6.10 18.80; Ga168 8.79 6.49 17.27; C169 9.39 5.35 20.15; N170 9.81 6.41 19.21; C171 10.10 7.67 19.92; H172 8.47 5.66 20.64; H173 10.15 5.18 20.91; H174 9.22 4.44 19.59; H175 10.91 7.54 20.65; H176 10.37 8.44 19.20; H177 9.21 7.99 20.46; N179 7.04 7.26 17.66"}, "notes_on_the_results": {"doubts": ["By intermediate 1, O136–H148 parted too. The equation doesn't show that, and the energies include it.", "By the surface after the step, Ga127–N179 parted too. The equation doesn't show that, and the energies include it."]}, "run_times": ["search for the lowest product with the learned potential PET-MAD and D3(BJ), 2 runs (186 to 196 atoms): 562 to 990 s each on 16 vCPUs (AMD EPYC, Intel Xeon).", "first guesses at the step's saddles with the learned potential PET-MAD and D3(BJ), 2 runs (186 to 196 atoms): 688 to 1,042 s each on 16 vCPUs (AMD EPYC, Intel Xeon).", "relaxations with a learned potential, and not DFT, 2 runs (176 to 186 atoms): 27 to 72 s each on one shared H100.", "checks of the proposed structures with the learned potential PET-MAD and D3(BJ), 3 runs (186 to 196 atoms): 64 to 385 s each on 8 vCPUs (AMD EPYC, Intel Xeon).", "r²SCAN+rVV10 relaxation in our DFT code, with the learned potential PET-MAD choosing the steps, 13 runs (168 to 186 atoms): 39 to 752 s each on 16 vCPUs (AMD EPYC, Intel Xeon).", "r²SCAN+rVV10 single point in our DFT code, with a search for lower electronic states, 20 runs (168 to 186 atoms): 55 to 475 s each on 16 vCPUs (AMD EPYC, Intel Xeon, Intel Xeon 6975P-C).", "r²SCAN+rVV10 relaxation of a molecule in our DFT code, with the learned potential PET-MAD choosing the steps (28 atoms): 26 s on 16 vCPUs (AMD EPYC).", "r²SCAN+rVV10 single point of a molecule in our DFT code, with a search for lower electronic states (28 atoms): 31 s on 16 vCPUs (AMD EPYC).", "relaxations with the learned potential PET-MAD and D3(BJ), 2 runs (176 to 186 atoms): 291 to 297 s each on 16 vCPUs (AMD EPYC, Intel Xeon).", "search for the step's paths with the learned potential PET-MAD and D3(BJ) (186 atoms): 6,519 s on 16 vCPUs (Intel Xeon).", "searches for saddles and their ends with a learned potential, and not DFT, 3 runs (186 atoms): 24 to 474 s each on one shared H100.", "turning groups about their bonds, with no energies: 5 s on 4 vCPUs (AMD EPYC).", "r²SCAN+rVV10 search for saddles and their ends in our DFT code, with the learned potential PET-MAD choosing the steps (186 atoms): 10,871 s on 16 vCPUs (Intel Xeon).", "r²SCAN+rVV10 relaxation of a molecule in our DFT code, with the learned potential PET-MAD choosing the steps, 2 runs (10 atoms): 29 to 30 s each on 8 vCPUs (AMD EPYC).", "r²SCAN+rVV10 single point of a molecule in our DFT code, with a search for lower electronic states, 2 runs (10 atoms): 22 to 31 s each on 8 vCPUs (AMD EPYC, AMD EPYC 9755).", "rev-vdW-DF2 single point in our DFT code, with a search for lower electronic states, 2 runs (176 to 186 atoms): 93 to 324 s each on 16 vCPUs (AMD EPYC, Intel Xeon).", "RPBE single point in our DFT code, with a search for lower electronic states, 2 runs (176 to 186 atoms): 49 to 145 s each on 16 vCPUs (AMD EPYC, Intel Xeon).", "HSE06-D3(BJ) single point in our DFT code, with a search for lower electronic states, 2 runs (176 to 186 atoms): 19 s each on one H100.", "ωB97M-V single point in our DFT code, with a search for lower electronic states, 2 runs (176 to 186 atoms): 37 to 38 s each on one H100.", "rev-vdW-DF2 single point of a molecule in our DFT code, with a search for lower electronic states (10 atoms): 19 s on 8 vCPUs (AMD EPYC 9755).", "RPBE single point of a molecule in our DFT code, with a search for lower electronic states (10 atoms): 9 s on 8 vCPUs (AMD EPYC).", "HSE06-D3(BJ) single point of a molecule in our DFT code, with a search for lower electronic states (10 atoms): 29 s on 8 vCPUs (AMD EPYC 9755).", "ωB97M-V single point of a molecule in our DFT code, with a search for lower electronic states (10 atoms): 86 s on 8 vCPUs (AMD EPYC 9755).", "rev-vdW-DF2 single points on 5 structures in our DFT code, with a search for lower electronic states (186 atoms): 328 s on 16 vCPUs (AMD EPYC).", "RPBE single points on 5 structures in our DFT code, with a search for lower electronic states (186 atoms): 424 s on 16 vCPUs (Intel Xeon).", "HSE06-D3(BJ) single points on 5 structures in our DFT code, with a search for lower electronic states (186 atoms): 113 s on one H100.", "ωB97M-V single points on 5 structures in our DFT code, with a search for lower electronic states (186 atoms): 176 s on one H100.", "r²SCAN+rVV10 force constants by finite differences in our DFT code, 6 runs (176 to 186 atoms): 719 to 1,181 s each on 16 vCPUs (AMD EPYC).", "r²SCAN+rVV10 force constants by finite differences in our DFT code (10 atoms): 295 s on 8 vCPUs (AMD EPYC 9755)."]}